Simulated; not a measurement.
{"formula": "ScPdZn", "space_group": "I4mm", "property": "optical response and colour of a metal", "method": {"name": "r²SCAN", "program": "dft", "known_error": "In our tests on 21 metals, its reflectance near 633 nm missed the measured one by 4 percentage points in the median, but by 19 to 28 in copper, TiN and AuAl₂, and in an earlier test by 38 in VN."}, "notes": ["The spectrum is that of independent particles, without local fields or spin–orbit coupling. The free electrons' damping isn't calculated, but taken as 0.1 eV. The transitions between bands are smeared by 0.1 eV, and their lifetimes, which would smooth peaks and dips, are left out.", "A reflectance is a flat surface's at normal incidence, and the colour is that of its mirror reflection in daylight. They and ε are means over polarisations. The film is free-standing and has that mean ε, and the sunlight is AM1.5G. The sphere is far smaller than the wavelength, and a value for a range is a mean over photon energy. The dip is the lowest clear local minimum from 390 to 750 nm, and its place is only rough.", "The lowest plasmon is taken as the first energy at which ε₁ rises through zero with an ε₂ under 2, or under 5 if that zero is sharp. The strongest peak of energy loss can lie far higher. Over 8 eV ε₁ often grazes zero, so the plasmon can be many eV wide, and another zero could have counted. Its energy hasn't been tested against measurement."], "values": {"unscreened_plasma_energy_of_free_electrons_eV": 3.99, "least_unscreened_plasma_energy_over_polarisations_eV": 2.83, "polarisation_of_plasmon_and_onset": "across c", "lowest_plasmon_eV": 12.27, "interband_onset_eV": 0.37, "reflectance_percent": {"450 nm": 39, "550 nm": 47, "633 nm": 45, "650 nm": 45}, "permittivity_at_633_nm": {"ε1": 5.6, "ε2": 16}, "dip_in_reflectance": {"wavelength_nm": 400, "reflectance_percent": 38}, "interband_ε2": {"0.5 eV": 10, "0.75 eV": 19, "1 eV": 24, "1.25 eV": 18, "1.5 eV": 15, "2 eV": 16, "3 eV": 11, "5 eV": 9.8}, "colour_CIELAB": {"L*": 73, "a*": -3, "b*": 7, "C*": 7}, "sunlight_absorbed_by_an_opaque_piece_percent": 52, "daylight_through_a_10_nm_film_percent": 29, "width_of_hyperbolic_range_eV": 0.0, "absorption_of_a_small_sphere_in_water_um2_per_um3": {"400 to 700 nm": 15, "700 to 1350 nm": 6.8}, "mean_interband_ε2_from_800_to_2500_nm": 19}, "structure": {"cell": {"a": 3.388, "c": 8.651}, "sites": [["Sc", "2a", 0, 0, 0], ["Pd", "2a", 0, 0, 0.3336], ["Zn", "2a", 0, 0, 0.6768]], "relaxed_in": "r²SCAN", "starting_structure": "a calculated one from the Alexandria database"}, "ground_state": {"method": "r²SCAN", "program": "dft", "energy_above_hull_meV_per_atom": 28, "magnetic_order": "none"}, "notes_on_the_results": {"notes": ["The free electrons' plasma energy is 3.99 eV (4.5 across c and 2.8 along c). The plasmon is given for light polarised across c, where the crystal conducts best. That polarisation's ε₁ first rises through zero at 0.88 eV, but with an ε₂ of 21 that is too damped to count as a plasmon. The lowest zero that is sharp, or has little loss, is the plasmon at 12.27 eV.", "Up to 8 eV, the mean ε₂ of the transitions between bands has local peaks of 25 at 1.0 eV and 16 at 4.1 eV. For light polarised across c, the ε₂ of the transitions between bands first reaches 1 at 0.37 eV. A clear window, in which it stays under 1 just above the plasmon, is looked for only where the plasmon lies under 5 eV.", "At 633 nm, depending on the polarisation, it reflects 42% across c and 52% along c, a contrast of 10 points.", "Between 0.5 and 5 eV, a small sphere of it in water absorbs with its most prominent peak at 1.42 eV, where its cross-section for each volume is 9.6 μm² per μm³ and ε is 0.29 + 11i for the polarisation that absorbs most. By 5 eV that cross-section has risen further, to 54. The sphere's plasmon needs ε₁ near −3.5 and a small ε₂.", "From 0.42 eV to 0.87 eV, ε₁ is negative for one polarisation and positive for another, and that is the widest of several such stretches. But to count as hyperbolic it has to be larger in size than ε₂ in both, and no such range is 0.05 eV wide. Within that stretch it comes nearest at 0.52 eV, where ε is −35 + 23i across c and 18 + 22i along c.", "The remaining notes are on the crystal's structure and ground state.", "The crystal lies 28 meV per atom above another structure of this formula, one from the Materials Project in space group Cmcm."]}, "run_times": {"this_property": ["r²SCAN single point with independent-particle optics (3 atoms, 1,200 k-points, 300-point k-mesh for the optics, 47 bands, k·p interpolation between the k-points): 20 s on 4 vCPUs (AMD EPYC)."]}}